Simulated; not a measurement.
{"material": "I4/mcm Ni₂B(110) on P4/nmm InBi(001)", "family": "joints between two conductors", "design": {"substrate": "InBi", "film": "Ni2B", "fit": 1}, "method": "One abrupt interface between two stoichiometric slabs in vacuum, at 0 K, with the film strained to the substrate. Indices are on the axes of each space group's standard setting. Each crystal was relaxed beforehand in r²SCAN+rVV10 in VASP. The learned potential PET-MAD ranked its faces and endings, and with D3 chose the arrangement, and but for magnetic metals and some other magnets set the film's thinning and inner displacements and each slab's far face, which DFT holds as they are. r²SCAN+rVV10 in our DFT code (PAW, 480 eV, dipole correction) relaxed up to 6 Å on each side of the interface, and the same atoms of each slab alone, for up to three pairs of endings. The values are those of the pair with the highest work of separation less the cost of its two cuts, which is the potential's less what the bare slabs gain in DFT.", "check_against_measurements": {"summary": "The works were compared with published values for 30 pairs. The 6 pairs of solid elements, whose values rest on estimated surface energies, were 0.27 J/m² off (root mean square), but the 24 of a metal on a carbide, nitride or boride, mostly measured as liquid drops and then raised by 28% (the median by which the solid metals' calculated surface energies exceed their liquids' measured surface tensions), were 1.3 J/m² too high on average, and their differences hardly beat predicting none (1.15 against 1.26 J/m²). The work functions of 41 faces, nearly all of elements, were 0.31 eV off, and 0.11 eV too low on average. Works between other compounds, and the distance, are unchecked. About a fifth of the library was added after this comparison: most of its magnets, ordered alloys and semimetals, every crystal of over 24 atoms, and those with Pr, Nd or a noble gas.", "properties": {"work of separation": {"bar": "missed, with an error in a change of 1.18 J/m², against a bar of 0.45 and 1.44 for predicting no change", "least_change_taken_as_resolved": "1.45 J/m²"}, "contact potential": {"bar": "missed, with an error in a change of 0.41 eV, against a bar of 0.30 and 0.82 for predicting no change", "least_change_taken_as_resolved": "0.45 eV"}}}, "warnings": ["Nothing tests how far the two crystals would react in time, or whether this interface could be grown. Other faces, endings or oxygen contents can give very different values."], "caution": "Some of these results are doubtful; see the notes after them.", "substrate": {"formula": "InBi", "space_group": "P4/nmm", "lattice_lengths_A": [4.867, 4.867, 5.165], "face": "(001)", "cells_in_the_ending": 1, "outer_planes_before_relaxing": "Bi, In₂ at 1.9 Å", "on_the_relaxed_bare_face": "each element's outermost atom lies at a depth of 0.0 Å for Bi and 1.8 Å for In", "bare_work_function_eV": 4.47}, "film": {"formula": "Ni2B", "space_group": "I4/mcm", "lattice_lengths_A": [4.922, 4.922, 4.195], "face": "(110)", "cells_in_the_ending": 1, "outer_planes_before_relaxing": "Ni₂, Ni at 1.2 Å, B₂ at 1.7 Å, Ni at 2.3 Å", "on_the_relaxed_bare_face": "each element's outermost atom lies at a depth of 0.0 Å for Ni and 1.6 Å for B", "note": "The lattice lengths are the unstrained crystal's, and the bare levels the strained film's.", "bare_work_function_eV": 4.79}, "fit": "5 cells of Ni₂B(110) on 3 of InBi(001), with [1-10] along [110], in 71.1 Å² and 156 atoms; the film is strained by −1.1% and −1.6% in the plane and +1.2% along its normal", "values": {"work_of_separation_J_per_m2": 2.67, "shortest_distance_across_A": 2.56, "contact_potential_eV": 0.32}, "standard_errors": {}, "definitions": {"work_of_separation_J_per_m2": "The energy to part the interface into two relaxed slabs, with the film still strained.", "shortest_distance_across_A": "The shortest distance between an atom of the substrate and one of the film.", "contact_potential_eV": "The film's work function less the substrate's, on the bare faces that join."}, "search": ["the learned potential PET-MAD, with D3's dispersion, relaxed 32 placings of 2 pairs of endings, and has a work of separation of 2.76 J/m² for this one", "InBi ends, before relaxing and in one cell of its face, in Bi, In₂ at 1.9 Å", "Ni₂B ends, before relaxing and in one cell of its face, in Ni₂, Ni at 1.2 Å, B₂ at 1.7 Å, Ni at 2.3 Å"], "other_endings": ["in the same DFT with Ni₂B ending in Ni, B₂ at 0.6 Å, Ni at 1.1 Å, Ni₂ at 2.3 Å, which ranks 0.87 J/m² behind: contact potential +0.22 eV and work of separation 1.79 J/m², with a bare work function of 4.69 eV for Ni₂B and B–In nearest across (its joined cell's furthest atom, of In, moved 3.00 Å; less sure, for a rearranged joined cell and a slab that may have changed form)"], "bonding": "shortest distance across 2.56 Å (Ni–In, the film's atom first); contacts within 1.17 times their covalent radii and 0.7 Å of both atoms' shortest: Ni–In 19.7 per nm² at 2.56–2.84 Å, Ni–Bi 29.5 per nm² at 2.65–2.91 Å", "structure": {"cell_A": [[4.867, 4.867, 0.0], [-9.735, 4.867, 0.0], [0.0, 0.0, 43.2]], "symbols": "Bi In In Bi Bi In In Bi Bi In In Bi Bi In In Bi Bi In In Bi Bi In In Bi Bi In In Bi Bi In In Bi Bi In In Bi Ni B B Ni Ni Ni Ni B B Ni Ni Ni Ni B B Ni Ni Ni Ni B B Ni Ni Ni Ni B B Ni Ni Ni Ni B B Ni Ni Ni Ni B B Ni Ni Ni Ni B B Ni Ni Ni Ni B B Ni Ni Ni Ni B B Ni Ni Ni Ni B B Ni Ni Ni Ni B B Ni Ni Ni Ni B B Ni Ni Ni Ni B B Ni Ni Ni Ni B B Ni Ni Ni Ni B B Ni Ni Ni Ni B B Ni Ni Ni Ni B B Ni Ni Ni Ni B B Ni Ni Ni Ni B B Ni Ni Ni", "substrate_atoms": 36, "positions_from_the_learned_potential_A": [[-4.85, 7.31, 7.38], [-4.86, 4.87, 9.17], [-2.42, 7.3, 9.17], [-2.43, 4.87, 11.06], [-4.87, 7.3, 12.38], [-4.87, 4.87, 14.28], [-2.43, 7.3, 14.28], [-2.43, 4.87, 16.17], [-4.52, 6.29, 18.7], [-5.26, 2.98, 21.63], [-4.19, 6.78, 21.59], [-1.33, 4.02, 21.51], [0.01, 2.44, 7.38], [0.0, 0.0, 9.17], [-7.29, 7.3, 9.17], [-7.3, 4.87, 11.06], [-0.0, 2.43, 12.38], [0.0, 0.0, 14.28], [2.43, 2.43, 14.28], [-7.3, 4.87, 16.17], [-0.15, 2.02, 17.59], [-3.87, 9.24, 18.88], [2.59, 2.95, 18.83], [-8.05, 5.83, 21.54], [-4.85, 2.44, 7.38], [0.0, 4.87, 9.17], [-2.42, 2.44, 9.17], [2.43, 4.87, 11.06], [0.0, 7.3, 12.38], [-0.0, 4.87, 14.28], [-2.43, 2.43, 14.28], [2.43, 4.87, 16.17], [-5.54, 3.22, 18.75], [-0.16, 5.02, 18.39], [-2.7, 2.24, 19.17], [2.6, 4.88, 21.49], [-5.2, 2.94, 35.82], [-0.82, 5.86, 35.29], [-2.28, 7.32, 35.29], [-2.76, 5.38, 34.77], [-4.38, 3.76, 33.54], [-1.15, 6.99, 33.53], [-2.76, 5.37, 32.39], [-2.28, 7.32, 31.79], [-0.82, 5.86, 31.8], [-5.2, 2.94, 31.21], [-1.94, 6.19, 30.04], [-3.58, 4.55, 30.04], [-5.2, 2.94, 28.87], [-0.82, 5.86, 28.28], [-2.28, 7.32, 28.28], [-2.76, 5.37, 27.71], [-4.38, 3.76, 26.53], [-1.14, 6.99, 26.53], [-2.76, 5.37, 25.38], [-2.28, 7.32, 24.79], [-0.81, 5.86, 24.78], [-5.2, 2.94, 24.17], [-1.95, 6.2, 23.07], [-3.59, 4.56, 23.09], [-1.3, 3.91, 35.82], [-1.79, 1.97, 35.29], [-3.25, 3.43, 35.29], [1.13, 6.35, 34.77], [-0.49, 4.73, 33.54], [-2.12, 3.1, 33.53], [1.13, 6.35, 32.39], [-3.25, 3.42, 31.79], [-1.79, 1.96, 31.8], [-1.3, 3.91, 31.21], [-2.92, 2.29, 30.04], [0.31, 5.53, 30.04], [-1.3, 3.91, 28.87], [-1.79, 1.96, 28.28], [-3.25, 3.42, 28.28], [1.13, 6.35, 27.71], [-0.48, 4.73, 26.52], [-2.12, 3.1, 26.52], [1.14, 6.35, 25.38], [-3.25, 3.42, 24.78], [-1.79, 1.97, 24.76], [-1.3, 3.92, 24.15], [-2.92, 2.32, 23.06], [0.32, 5.55, 23.07], [2.59, 4.89, 35.82], [2.1, 2.94, 35.29], [0.64, 4.4, 35.29], [0.16, 2.46, 34.77], [-1.46, 0.84, 33.54], [1.77, 4.07, 33.53], [0.16, 2.45, 32.39], [0.64, 4.4, 31.79], [2.1, 2.94, 31.8], [2.59, 4.89, 31.21], [0.98, 3.27, 30.04], [-0.66, 1.63, 30.04], [2.59, 4.89, 28.87], [2.1, 2.94, 28.28], [0.64, 4.4, 28.28], [0.16, 2.45, 27.71], [-1.46, 0.84, 26.52], [1.78, 4.07, 26.53], [0.16, 2.46, 25.37], [0.65, 4.4, 24.76], [2.09, 2.95, 24.77], [2.59, 4.89, 24.15], [0.98, 3.28, 23.04], [-0.66, 1.64, 23.04], [-8.12, 5.86, 35.82], [-3.74, 8.78, 35.29], [-0.33, 0.51, 35.29], [-5.68, 8.3, 34.77], [-7.3, 6.68, 33.54], [-8.93, 5.05, 33.53], [-5.68, 8.3, 32.39], [-0.33, 0.5, 31.79], [-3.74, 8.78, 31.8], [-8.12, 5.86, 31.21], [-4.86, 9.11, 30.04], [-6.5, 7.48, 30.04], [-8.12, 5.86, 28.87], [-3.74, 8.78, 28.28], [-0.33, 0.5, 28.28], [-5.68, 8.29, 27.71], [-7.3, 6.68, 26.53], [-8.94, 5.05, 26.53], [-5.69, 8.3, 25.38], [-0.34, 0.51, 24.76], [-3.75, 8.78, 24.78], [-8.12, 5.86, 24.17], [-4.86, 9.11, 23.05], [-6.49, 7.47, 23.09], [-4.22, 6.83, 35.82], [-4.71, 4.89, 35.29], [-6.17, 6.35, 35.29], [-6.66, 4.4, 34.77], [-3.41, 7.65, 33.54], [-5.04, 6.02, 33.53], [-6.66, 4.4, 32.39], [-6.17, 6.35, 31.79], [-4.71, 4.88, 31.8], [-4.22, 6.83, 31.21], [-5.84, 5.22, 30.04], [-2.61, 8.45, 30.04], [-4.22, 6.83, 28.87], [-4.71, 4.88, 28.28], [-6.17, 6.34, 28.28], [-6.66, 4.4, 27.71], [-3.41, 7.65, 26.53], [-5.04, 6.02, 26.54], [-6.66, 4.4, 25.39], [-6.17, 6.35, 24.79], [-4.71, 4.89, 24.79], [-4.23, 6.83, 24.16], [-5.84, 5.21, 23.09], [-2.61, 8.45, 23.09]], "relaxed_positions_A": [[-4.85, 7.31, 7.38], [-4.86, 4.87, 9.17], [-2.42, 7.3, 9.17], [-2.43, 4.87, 11.06], [-4.87, 7.3, 12.38], [-4.87, 4.87, 14.28], [-2.43, 7.3, 14.28], [-2.43, 4.87, 16.17], [-4.47, 6.32, 18.69], [-5.25, 2.98, 21.61], [-4.21, 6.79, 21.59], [-1.32, 4.01, 21.5], [0.01, 2.44, 7.38], [0.0, 0.0, 9.17], [-7.29, 7.3, 9.17], [-7.3, 4.87, 11.06], [0.0, 2.43, 12.38], [0.0, 0.0, 14.28], [2.43, 2.43, 14.28], [-7.3, 4.87, 16.17], [-0.08, 2.12, 17.62], [-3.91, 9.27, 18.9], [2.63, 2.94, 18.85], [-8.07, 5.87, 21.54], [-4.85, 2.44, 7.38], [0.0, 4.87, 9.17], [-2.42, 2.44, 9.17], [2.43, 4.87, 11.06], [0.0, 7.3, 12.38], [0.0, 4.87, 14.28], [-2.43, 2.43, 14.28], [2.43, 4.87, 16.17], [-5.56, 3.25, 18.73], [-0.2, 5.06, 18.55], [-2.68, 2.26, 19.16], [2.61, 4.88, 21.48], [-5.2, 2.95, 35.85], [-0.82, 5.87, 35.32], [-2.28, 7.33, 35.32], [-2.77, 5.38, 34.8], [-4.38, 3.77, 33.57], [-1.15, 7.0, 33.56], [-2.77, 5.38, 32.42], [-2.28, 7.33, 31.83], [-0.82, 5.87, 31.83], [-5.2, 2.95, 31.25], [-1.95, 6.2, 30.07], [-3.59, 4.56, 30.07], [-5.2, 2.95, 28.9], [-0.82, 5.87, 28.31], [-2.28, 7.33, 28.31], [-2.77, 5.38, 27.74], [-4.38, 3.76, 26.56], [-1.15, 7.0, 26.56], [-2.77, 5.38, 25.41], [-2.28, 7.33, 24.81], [-0.82, 5.87, 24.8], [-5.2, 2.95, 24.18], [-1.96, 6.21, 23.09], [-3.59, 4.57, 23.1], [-1.31, 3.92, 35.85], [-1.79, 1.97, 35.32], [-3.25, 3.44, 35.32], [1.13, 6.36, 34.8], [-0.49, 4.74, 33.57], [-2.12, 3.11, 33.56], [1.13, 6.36, 32.42], [-3.26, 3.43, 31.83], [-1.79, 1.97, 31.83], [-1.31, 3.92, 31.25], [-2.92, 2.3, 30.07], [0.31, 5.54, 30.07], [-1.31, 3.92, 28.9], [-1.79, 1.97, 28.31], [-3.25, 3.43, 28.31], [1.13, 6.35, 27.73], [-0.49, 4.74, 26.55], [-2.13, 3.1, 26.55], [1.13, 6.35, 25.39], [-3.25, 3.43, 24.8], [-1.78, 1.97, 24.78], [-1.31, 3.92, 24.16], [-2.92, 2.32, 23.07], [0.31, 5.55, 23.09], [2.59, 4.9, 35.85], [2.1, 2.95, 35.32], [0.64, 4.41, 35.32], [0.15, 2.46, 34.8], [-1.46, 0.85, 33.57], [1.77, 4.08, 33.56], [0.15, 2.46, 32.42], [0.64, 4.41, 31.83], [2.1, 2.95, 31.83], [2.59, 4.89, 31.25], [0.97, 3.28, 30.07], [-0.67, 1.64, 30.07], [2.59, 4.89, 28.9], [2.1, 2.95, 28.31], [0.64, 4.41, 28.31], [0.15, 2.46, 27.73], [-1.46, 0.85, 26.55], [1.77, 4.08, 26.55], [0.15, 2.47, 25.39], [0.65, 4.4, 24.79], [2.08, 2.96, 24.8], [2.59, 4.9, 24.15], [0.97, 3.29, 23.05], [-0.66, 1.64, 23.06], [-8.12, 5.87, 35.85], [-3.74, 8.79, 35.32], [-0.33, 0.51, 35.32], [-5.69, 8.3, 34.8], [-7.31, 6.69, 33.57], [-8.94, 5.05, 33.56], [-5.69, 8.3, 32.42], [-0.33, 0.51, 31.83], [-3.74, 8.79, 31.83], [-8.12, 5.87, 31.25], [-4.87, 9.12, 30.07], [-6.51, 7.48, 30.07], [-8.12, 5.87, 28.9], [-3.74, 8.79, 28.31], [-0.33, 0.51, 28.31], [-5.69, 8.3, 27.74], [-7.3, 6.68, 26.55], [-8.94, 5.05, 26.55], [-5.69, 8.3, 25.4], [-0.34, 0.52, 24.79], [-3.75, 8.79, 24.8], [-8.13, 5.87, 24.18], [-4.86, 9.12, 23.07], [-6.49, 7.47, 23.12], [-4.23, 6.84, 35.85], [-4.71, 4.89, 35.32], [-6.17, 6.36, 35.32], [-6.66, 4.41, 34.8], [-3.41, 7.66, 33.57], [-5.04, 6.03, 33.56], [-6.66, 4.41, 32.42], [-6.18, 6.35, 31.83], [-4.71, 4.89, 31.83], [-4.23, 6.84, 31.25], [-5.84, 5.22, 30.07], [-2.61, 8.46, 30.07], [-4.23, 6.84, 28.9], [-4.71, 4.89, 28.31], [-6.18, 6.35, 28.31], [-6.66, 4.41, 27.74], [-3.41, 7.66, 26.56], [-5.05, 6.02, 26.56], [-6.66, 4.4, 25.41], [-6.17, 6.35, 24.82], [-4.71, 4.89, 24.81], [-4.23, 6.84, 24.17], [-5.84, 5.22, 23.11], [-2.62, 8.45, 23.1]], "largest_force_eV_per_A": 0.014}, "notes_on_the_results": {"warnings": ["The joined cell has rearranged, moving an atom of In in InBi by 2.9 Å, and another search could end elsewhere.", "The crystals have begun to react or mix, and the values include that. These atoms have lost at least half of their shortest bonds to their own crystal, and are bonded to the other: 1 Bi of InBi (from In to Ni).", "The calculated cell of InBi differs in shape from its measured one by over 5%, so the fit and the strains may not be the real crystal's.", "In the joined cell, through much of the slab of InBi, some distances between neighbours have changed by about 0.6 Å beyond any strain, so it may no longer have the structure that is named."]}, "run_times": ["structure search with the learned potential PET-MAD and D3 (156 atoms): 327 s on 16 vCPUs (AMD EPYC).", "r²SCAN+rVV10 relaxation of a slab in our DFT code, 5 runs (36 to 156 atoms): 71 to 930 s each on 16 vCPUs (Intel Xeon).", "r²SCAN+rVV10 single point of a slab in our DFT code, 2 runs (156 atoms): 255 to 369 s each on 60 vCPUs (AMD EPYC, Intel Xeon).", "r²SCAN+rVV10 single point of a slab in our DFT code, 3 runs (36 to 120 atoms): 92 to 376 s each on 16 vCPUs (Intel Xeon)."]}